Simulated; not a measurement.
{"formula": "Ag2MgSbSe4", "space_group": "I-4", "property": "relaxed structure and formation energy", "method": {"name": "r²SCAN+rVV10", "program": "dft"}, "notes": ["A learned potential took the relaxation's first steps, and DFT finished it. No distortion of lower symmetry was looked for, except any that an order of spins or orbitals brings, so the crystal may be unstable against one.", "The values with spin–orbit coupling rest on a further run, with no atom moved and the spins started along c. All the others leave it out.", "The hull is built from a list of measured and predicted phases of these elements, in the same method. Most of those were relaxed by a learned potential and then loosely by DFT, which in a few left the potential's cell as it was.", "In our tests the cohesive energies of 22 transition metals missed by 0.4 eV per atom on average, and a compound carries its elements' errors in proportion.", "The states at the Fermi level are averaged over about 0.1 eV.", "A label such as Ag1 counts that element's sites, in the structure's order.", "Our list of phases has no other structure of this formula, so none was compared."], "caution": "Some of these results are doubtful; see the notes after them.", "values": {"formation_energy_eV_per_atom": -0.388, "energy_above_hull_meV_per_atom": 123, "cohesive_energy_eV_per_atom": 3.11, "band_gap_eV": 0.0, "states_at_fermi_level_per_eV_per_atom": 0.47, "unenhanced_sommerfeld_coefficient_mJ_per_K2_per_mol_of_atoms": 1.11, "density_g_per_cm3": 5.08, "volume_Å3_per_atom": 27.66, "magnetic_order": "ferromagnetic", "kind_of_order_is_decided_in_this_method": false, "net_moment_μB_per_formula_unit": 0.56, "formation_energy_with_spin_orbit_eV_per_atom": -0.385, "band_gap_with_spin_orbit_eV": 0.0, "states_at_fermi_level_with_spin_orbit_per_eV_per_atom": 0.47, "dimensions_of_bonding": 3, "is_polar": false, "nearest_neighbours_Å": {"Mg–Se": 2.57, "Ag–Se": 2.63, "Sb–Se": 2.65}, "neighbours": {"Ag1": "4 Se at 2.63 Å [AgSe₄ tetrahedron, angles 107 to 114°]", "Ag2": "4 Se at 2.63 Å [AgSe₄ tetrahedron]", "Mg": "4 Se at 2.57 Å [MgSe₄ tetrahedron]", "Sb": "4 Se at 2.65 Å [SbSe₄ tetrahedron]", "Se": "1 Mg at 2.57 Å, 2 Ag at 2.63 Å and 1 Sb at 2.65 Å"}, "lowest_mixture_of_other_formulas": [{"formula": "AgSbSe2", "space_group": "C2/c", "share_of_atoms": 0.5, "formation_energy_eV_per_atom": -0.231, "structure_is_by_analogy": true}, {"formula": "Ag2Se", "space_group": "P2_12_12_1", "share_of_atoms": 0.188, "formation_energy_eV_per_atom": -0.125, "structure_is_from": "the Materials Project"}, {"formula": "MgSe2", "space_group": "Pa-3", "share_of_atoms": 0.188, "formation_energy_eV_per_atom": -1.004, "structure_is_from": "the Materials Project"}, {"formula": "MgSe", "space_group": "Fm-3m", "share_of_atoms": 0.125, "formation_energy_eV_per_atom": -1.473, "structure_is_from": "the Materials Project"}], "energy_above_that_mixture_meV_per_atom": 123}, "structure": {"cell": {"a": 6.13, "c": 11.778}, "sites": [["Ag", "2a", 0, 0, 0], ["Ag", "2c", 0, 0.5, 0.25], ["Mg", "2b", 0, 0, 0.5], ["Sb", "2d", 0, 0.5, 0.75], ["Se", "8g", 0.244, 0.2475, 0.3778]], "relaxed_in": "r²SCAN+rVV10", "before_relaxation": {"source": "a calculated one from the Alexandria database", "space_group": "I-4", "cell": {"a": 6.198, "c": 12.044}, "sites": [["Ag", "2a", 0, 0, 0], ["Ag", "2c", 0, 0.5, 0.25], ["Mg", "2b", 0, 0, 0.5], ["Sb", "2d", 0, 0.5, 0.75], ["Se", "8g", 0.2447, 0.247, 0.3778]]}}, "notes_on_the_results": {"notes": ["Through its 4 Se, each Ag shares corners with 4 Ag (Ag–Se–Ag 108°), 4 Mg and 4 Sb. Through its 4 Se, Mg shares corners with 8 Ag and 4 Sb. Through its 4 Se, Sb shares corners with 8 Ag and 4 Mg.", "The formation energy is relative to fcc Ag, hcp Mg, rhombohedral Sb and trigonal Se.", "The magnetic order is undecided, since no order with opposed spins was tried. DFT often gives a metal weak moments that the real one lacks, so this one's may not be real."], "on_the_method": {"known_error": "On compounds with a large volume per atom in our tests, it missed measured formation enthalpies by 0.06 eV per atom and volumes by 1.7% on average. Its competing phases and elements may have used any of our builds. Put on one zero, their energies agreed within 0.13 meV per atom in nine of ten, but about one magnetic run in fifty ended in another state."}}, "run_times": {"relaxation_and_ground_state": ["The learned potential PET-MAD, first guess at the structure, which DFT may not use (8 atoms): 14 s on 4 vCPUs (AMD EPYC).", "r²SCAN+rVV10 single point, 5 runs (8 atoms): from 17 s (4×4×4 k-mesh, spin-polarised) to 33 s (128 k-points, spin-polarised, light settings) on 4 vCPUs, summing to 1.9 min.", "r²SCAN+rVV10 single point (8 atoms, 432 k-points, spin-polarised): 23 s on 16 vCPUs (AMD EPYC).", "r²SCAN+rVV10 relaxation, 2 runs (8 atoms, 200 k-points, spin-polarised, 4 steps): 23 to 28 s each on 16 vCPUs (AMD EPYC).", "r²SCAN+rVV10 single point with band energies, 3 runs (8 atoms, 432 k-points, spin-polarised): from 23 s (bands at 22 k-points) to 30 s (bands at 162 k-points) on 16 vCPUs (AMD EPYC), summing to 79 s.", "r²SCAN+rVV10 single point with density of states (8 atoms, 5×5×5 k-mesh, 10×10×10 k-mesh for the density of states, spin-polarised): 20 s on 16 vCPUs (AMD EPYC).", "r²SCAN+rVV10+SOC single point with density of states (8 atoms, 5×5×5 k-mesh, 10×10×10 k-mesh for the density of states): 60 s on 16 vCPUs (AMD EPYC).", "Together these used 70 vCPU-minutes."]}}